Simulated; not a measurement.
{"title": "Selective deposition: a molecule's loss from a full layer of aniline on aminated monoclinic HfO₂(001), with 3.8 bridging NH₂ and 3.8 bridging OH per nm², by heat", "notation": "A star marks what is bound to the surface. Where an atom or a bond is called the face's, it may be the layer's.", "scope": "Only a few sorts of loss were searched, and “the by-product” is whatever leaves the layer. The molecule's going back as it came isn't among them. A step that takes a proton of the face's was tried only for a molecule with one nearby. No other isomer of what leaves was searched.", "series": [{"series": "Selective deposition: a molecule's loss from a layer of aniline on each surface, by heat", "what_changes": "the surface"}, {"series": "Selective deposition: a molecule's loss from a layer of each inhibitor on aminated monoclinic HfO₂(001), with 3.8 bridging NH₂ and 3.8 bridging OH per nm², by heat", "what_changes": "the inhibitor"}], "method": {"slab": "The slab was cut from the bulk crystal, with 4 trilayers, of which the lowest is held. NH₃ was split on it, at places that were sought with the learned potential PET-MAD and ranked in r²SCAN+rVV10. Its back has the same ending, which is held too. It carries a layer of C₆H₆N from aniline, held by N–Hf bonds, in place of some of the face's NH₂ (aniline + NH₂* → C₆H₆N* + NH₃), with 4 in the cell, or 3.8 per nm². Learned potentials proposed that packing, and it's full by our own criterion. For each sort of loss up to three molecules were tried, from the half that the potential finds better held (or the nearest pairs, for a disulfide), and the easiest is given. A weaker one may go sooner, and the last ones later. For this record DFT relaxed all but the 40 held atoms of the slab's 168 (Hf₃₂C₂₄H₄₀N₈O₆₄), in a periodic cell of 10.18 by 10.37 Å at 90° (1.06 nm²) that is 32.5 Å high.", "dft": "Plane-wave PAW DFT, with a cutoff of 540 eV (around which the plane waves fade out), the Γ point alone, Gaussian smearing of 0.01 eV and a dipole correction. Each gas is one molecule in a box, at the same cutoff. Structures were converged on r²SCAN+rVV10's own forces, to 0.03 eV/Å unless a doubt says otherwise, by our optimiser, in which a learned potential only chooses the next point. Each energy is then a single point with a search for lower electronic states, magnetic ones included. The values in HSE06-D3(BJ), optB88-vdW, rev-vdW-DF2 and ωB97M-V are such single points on r²SCAN+rVV10's structures, and not those methods' own minima or saddles.", "search_for_reactions": "The sorts of reaction were chosen by rule, from the molecule's groups and the face's sites. Each was searched with the potential PET-MAD (PET-MAD-S 1.6, learned from r²SCAN without spin), with D3(BJ) added, from many conformers at a few sites of each kind, by climbing from half-made bonds and by driving them. DFT followed the likeliest paths of the likeliest sorts, going by their tops and by how firmly their products are held. A product is its own path's, and a lower one may lie at another site. A saddle has a negative curvature in DFT, and was followed down on both sides. No barrier was searched for between the layer and a path's own start. A lower path, or another reaction altogether, may exist.", "warnings": "The optimiser's points go through the program's interface for dynamics, which can warn of a trajectory's energy whenever the search jumps to an unrelated structure. A real change of electronic state at a given structure shows against its single point, and is then listed as a doubt.", "states": "All of these are r²SCAN+rVV10's, unless a key names another method. An atom's number is its place in the cell, and a bonded neighbour is any atom within about 1.3 times the sum of the covalent radii, which at a saddle can be a mere contact. Energies count from the surface before the step, with any arriving gas far away. An imaginary wavenumber is from DFT's curvature along a direction that the optimiser's model gave, so its size is a lower limit. A slab's gap and edges are those of the whole thin slab at its k-points, surface states and underside included, so they aren't the material's own. Where a molecule has no bound empty level, its LUMO is a state of its box. The dipole is the whole cell's, and is positive where its positive end is on top. Lists of vibrations hold the other atoms still, and so can give a smaller imaginary one. Positions are those of the molecule and the atoms that hold it, with the vacuum along +z."}, "known_errors": ["This method's transition states missed our check against measurements: r²SCAN+rVV10 put 18 of 19, mostly of small molecules on silicon and metals, lower against the gas than experiments do, and was off by 0.38 eV on average (76% of their mean size, or 3.7 decades in a rate at 250 °C), and rev-vdW-DF2 by 0.30 eV (59%). A second check judged r²SCAN+rVV10's mean errors by pass marks that we fixed beforehand. Its measurements are mostly of small molecules, and its desorptions mostly of weakly bound ones, near 200 K. The 55 free-energy barriers to desorption from metals were 22% off, mostly too high, which passes, but is no better than guessing one value for all (rev-vdW-DF2 was 30% off, mostly too low, and misses). Without Au and Ag r²SCAN+rVV10's error is 32%, which would miss. The 31 on bare oxides and graphite were 18% off, which passes (rev-vdW-DF2 was 29% off, and misses). The 20 prefactors of desorption were 1.5 decades off, mostly too high, which only just passes, but is no better than guessing one value for all. The 16 free-energy barriers to a first reaction on metals were 26% off, mostly too low, which misses (rev-vdW-DF2 was 26% off, mostly too low, and misses). The 14 free-energy barriers to a layer's decomposition on metals were 51% off, mostly too high, which misses, and is no better than guessing one value for all (rev-vdW-DF2 was 50% off, and misses). The worst was four times too high, in a perfect layer that left its fragments no free site, and 3 more layers gave no value. The 10 chances that a precursor reacts at a collision were 4.2 decades off, too high in 8, which misses, and is no better than guessing one value for all (rev-vdW-DF2 was 4.0 decades off, too high in 8, and misses). About half of those references are our estimates from the dose that saturates a face, whereas the calculation is for its best site. The 12 chances that H₂ or CH₄ reacts at a collision with a metal were 1.6 decades off, too high in 12, which passes (rev-vdW-DF2 was 1.0 decades off, too high in 10, and passes). The 43 full layers' densities were 27% off, which misses. On metals the outcome was right for 42 of 43 molecules that react on heating, and 18 of 27 that leave whole, which misses. Another 5 of its slowest cases hadn't ended. No rate was checked for a precursor of Mo, Ru or Hf, on a native oxide, or for any precursor on a layer.", "Outside the rates, energies are electronic ones, extrapolated to no smearing, with no zero-point, thermal or entropy terms and no spin–orbit coupling. They hold for this slab and coverage, and the slab's size wasn't varied for this case.", "The layer is one small, perfect patch, and its neighbours' rearranging adds noise to every energy. A molecule beside a gap, a step or an earlier loss may go much sooner. One that has made further bonds to the face or to its neighbours, which this layer leaves out, may go much later.", "These are calculated steps on ideal slabs, and no forecast of whether or where a film grows, even where the methods agree. A rule that we built on such steps called 22 of 50 published cases of selective deposition rightly (44%), where always saying “no selectivity” gets 25.", "The nitrided HfO₂ slab isn't in its lowest form. The values here count from the slab as it was prepared, unless they say otherwise. We didn't test whether a state has taken a lower form."], "reactions": [{"sort": "leaving with a proton of the face's", "equation": "C₆H₆N* + H* → aniline", "reacting_bonds": {"where_the_path's_search_began": "with the proton of an OH bonded to two Hf, for the second molecule that was tried", "bonds_to_form": ["H110–N143"], "bonds_to_break": ["O107–H110"], "bonds_free_to_break_or_stay": ["N143–Hf98", "N143–Hf101"]}, "outcome": "One saddle was found on the path.", "values": [{"quantity": "energy of the highest saddle, from the surface before it", "eV": {"r²SCAN+rVV10": 0.87, "HSE06-D3(BJ)": 0.9, "optB88-vdW": 0.76, "rev-vdW-DF2": 0.77, "ωB97M-V": 0.93}, "agreement": "The slab's 5 methods with dispersion agree on the sign, and span 0.17 eV, or 20% of r²SCAN+rVV10's value."}, {"quantity": "reaction energy with all the products on the surface, from the surface before it", "eV": {"r²SCAN+rVV10": 0.03, "HSE06-D3(BJ)": 0.1, "optB88-vdW": -0.12, "rev-vdW-DF2": -0.06, "ωB97M-V": -0.03}, "agreement": "The slab's 5 methods with dispersion disagree on the sign, and span 0.22 eV."}, {"quantity": "reaction energy with the by-product in the gas, from the surface before it", "eV": {"r²SCAN+rVV10": 1.73, "HSE06-D3(BJ)": 1.88, "optB88-vdW": 1.64, "rev-vdW-DF2": 1.43, "ωB97M-V": 1.82}, "agreement": "The slab's 5 methods with dispersion agree on the sign, and span 0.45 eV, or 26% of r²SCAN+rVV10's value."}, {"quantity": "desorption energy of the by-product, which includes the surface's relaxation afterwards, with no barrier searched for", "eV": {"r²SCAN+rVV10": 1.7, "HSE06-D3(BJ)": 1.78, "optB88-vdW": 1.76, "rev-vdW-DF2": 1.48, "ωB97M-V": 1.85}, "agreement": "The slab's 5 methods with dispersion agree on the sign, and span 0.37 eV, or 22% of r²SCAN+rVV10's value."}], "states": [{"state": "the path's start", "is": "a minimum", "energy_eV": 0.0, "lengths_Å": {"H110–N143": 3.52, "O107–H110": 0.99, "N143–Hf98": 2.35, "N143–Hf101": 2.21}}, {"state": "the saddle", "is": "a saddle", "energy_eV": 0.87, "lengths_Å": {"H110–N143": 1.42, "O107–H110": 1.12, "N143–Hf98": 3.39, "N143–Hf101": 2.26}, "angles_deg": {"O107–H110–N143": 142, "Hf98–N143–H110": 107, "Hf101–N143–H110": 70}, "imaginary_wavenumber_per_cm": 658, "bonded_neighbours_Å": {"Hf98": "O115 1.97, O93 1.99, O106 2.10, O89 2.15, O83 2.16, O87 2.23", "Hf101": "O114 1.98, O95 2.02, O89 2.06, O107 2.14, O88 2.24, H110 2.22, N143 2.26", "O107": "H110 1.12, Hf100 2.02, Hf101 2.14", "H110": "O107 1.12, Hf101 2.22", "N143": "H150 1.02, C144 1.40, Hf101 2.26"}, "bader_charges_e": {"Hf98": 2.69, "Hf101": 2.64, "O107": -1.32, "H110": 0.58, "N143": -1.36}, "gap_eV": {"r²SCAN+rVV10": 2.68, "HSE06-D3(BJ)": 3.46}, "dipole_e_Å": -0.47}, {"state": "the path's end", "is": "a minimum", "energy_eV": 0.03, "lengths_Å": {"H110–N143": 1.02, "O107–H110": 2.25, "N143–Hf98": 3.62, "N143–Hf101": 2.45}, "bonded_neighbours_Å": {"Hf98": "O93 1.98, O115 1.99, O106 2.10, O83 2.14, O89 2.15, O87 2.21", "Hf101": "O107 2.00, O95 2.01, O114 2.02, O89 2.06, O88 2.31, N143 2.45", "O107": "Hf100 1.95, Hf101 2.00", "H110": "N143 1.02", "N143": "H110 1.02, H150 1.03, C144 1.43, Hf101 2.45"}, "bader_charges_e": {"Hf98": 2.69, "Hf101": 2.65, "O107": -1.29, "H110": 0.42, "N143": -1.21}, "gap_eV": {"r²SCAN+rVV10": 3.04, "HSE06-D3(BJ)": 3.85}, "dipole_e_Å": -0.29}, {"state": "the surface after the step", "is": "a minimum", "bonded_neighbours_Å": {"Hf98": "O115 1.97, O93 1.98, O106 2.10, O89 2.14, O83 2.17, O87 2.23", "Hf101": "O114 1.96, O107 1.96, O95 1.98, O89 2.06, O88 2.26", "O107": "Hf101 1.96, Hf100 1.99"}, "bader_charges_e": {"Hf98": 2.69, "Hf101": 2.62, "O107": -1.29}, "gap_eV": {"r²SCAN+rVV10": 2.83, "HSE06-D3(BJ)": 3.63}, "band_edges_from_the_vacuum_eV": {"r²SCAN+rVV10": {"highest_filled": -5.36, "lowest_empty": -2.53}, "HSE06-D3(BJ)": {"highest_filled": -5.77, "lowest_empty": -2.14}}, "dipole_e_Å": -0.47}, {"state": "the leaving gas", "is": "a molecule of C₆H₇N", "lengths_Å": {"H110–N143": 1.01}, "bonded_neighbours_Å": {"H110": "N143 1.01", "N143": "H110 1.01, H150 1.01, C144 1.39"}, "bader_charges_e": {"H110": 0.39, "N143": -1.15}, "homo_lumo_gap_eV": {"r²SCAN+rVV10": 4.29, "HSE06-D3(BJ)": 5.05}}], "vibrations_at_its_top": {"method": "r²SCAN+rVV10, harmonic, with imaginary wavenumbers written as negative", "moving_atoms": "C6H7NO", "zero_point_energy_less_the_reactants_eV": -0.15, "wavenumbers_per_cm": [3400, 3179, 3157, 3151, 3138, 3095, 1694, 1627, 1611, 1516, 1491, 1396, 1362, 1329, 1270, 1195, 1189, 1174, 1095, 1044, 1013, 994, 975, 896, 856, 838, 773, 733, 714, 635, 600, 592, 551, 535, 484, 423, 389, 260, 225, 208, 98, 89, 38, 28, -616]}, "positions_Å": {"the saddle": "O83 5.97 8.63 13.98; O87 7.77 6.44 14.62; O88 7.84 11.64 14.61; O89 8.25 9.11 15.02; O93 4.93 7.00 15.72; O95 10.10 12.15 15.75; Hf98 6.68 7.92 15.89; Hf100 11.85 7.99 15.98; Hf101 8.92 10.60 16.27; O106 5.75 9.61 16.73; O107 10.66 9.43 16.75; H110 10.04 9.29 17.68; O114 7.45 11.62 17.12; O115 7.63 6.76 17.18; N143 8.72 9.39 18.18; C144 8.26 10.01 19.35; C145 8.86 11.19 19.80; C146 8.37 11.85 20.92; C147 7.28 11.34 21.62; C148 6.69 10.16 21.19; C149 7.17 9.49 20.07; H150 8.42 8.41 18.14; H151 9.72 11.59 19.27; H152 8.85 12.77 21.24; H153 6.90 11.86 22.49; H154 5.84 9.75 21.72; H155 6.70 8.57 19.73", "the surface after the step": "O83 5.95 8.64 13.98; O87 7.76 6.43 14.62; O88 7.87 11.65 14.59; O89 8.23 9.10 15.01; O93 4.93 7.00 15.72; O95 10.15 12.15 15.68; Hf98 6.68 7.90 15.89; Hf100 11.73 8.06 16.08; Hf101 9.07 10.57 16.18; O106 5.75 9.57 16.77; O107 10.44 9.35 16.87; O114 7.61 11.44 17.15; O115 7.63 6.76 17.18"}}], "rates": {"about": "Rates are by transition-state theory, from each named method's energies on r²SCAN+rVV10's structures, with a value for each temperature. The spread is the range of the methods' logarithms. rev-vdW-DF2 and optB88-vdW are close kin, so their agreement shows little. Gases are ideal, with their translation, rigid rotation, symmetry number and spin. Calculated vibrations are r²SCAN+rVV10's harmonic ones, of the whole molecule and of the surface's light atoms that it engages. A small imaginary one counts as real, and any under 50 cm⁻¹ is raised to that. Every site is taken to cover 0.2 nm², to match the calculated one, to ignore its neighbours and to trap each molecule that strikes it while it's empty. Desorption follows from that by detailed balance. “At once” marks a constant over kT/h, about 10¹³ s⁻¹, where this theory fails and no spread is given. A reaction's rate is how fast an unreacted site is converted for good, if that were its only reaction. A layer's group that leaves as a molecule counts as lost only once it's in the gas. Tunnelling, other conformers and a weakly bound molecule's free gliding are left out, so the spread isn't the whole error. These are single steps on an ideal face, and not rates of growth.", "celsius": [150, 250, 350, 450], "reactions": [{"equation": "C₆H₆N* + H* → aniline", "vibrations": "calculated", "over_its_transition_state": {"log10_prefactor_per_second_at_250_C": 13.4, "arrhenius_activation_energy_eV_at_250_C": {"r²SCAN+rVV10": 0.76, "rev-vdW-DF2": 0.66, "optB88-vdW": 0.65, "HSE06-D3(BJ)": 0.79, "ωB97M-V": 0.82}, "log10_rate_constant_per_second": {"r²SCAN+rVV10": [4.4, 6.1, 7.3, 8.1], "rev-vdW-DF2": [5.5, 7.0, 8.0, 8.8], "optB88-vdW": [5.6, 7.1, 8.1, 8.9], "HSE06-D3(BJ)": [4.0, 5.8, 7.0, 7.9], "ωB97M-V": [3.7, 5.5, 6.8, 7.7], "spread": [1.9, 1.6, 1.3, 1.2]}}, "log10_reverse_rate_constant_per_second": {"r²SCAN+rVV10": [4.7, 6.3, 7.4, 8.2], "rev-vdW-DF2": [4.8, 6.4, 7.5, 8.2], "optB88-vdW": [4.2, 5.8, 7.0, 7.8], "HSE06-D3(BJ)": [5.2, 6.7, 7.7, 8.4], "ωB97M-V": [3.3, 5.2, 6.4, 7.4], "spread": [1.9, 1.5, 1.3, 1.0]}, "desorption_of_its_by_product": {"log10_prefactor_per_second_at_250_C": 18.0, "arrhenius_activation_energy_eV_at_250_C": {"r²SCAN+rVV10": 1.59, "rev-vdW-DF2": 1.37, "optB88-vdW": 1.65, "HSE06-D3(BJ)": 1.67, "ωB97M-V": 1.74}, "log10_rate_constant_per_second": {"r²SCAN+rVV10": [-0.9, 2.7, 5.1, 6.9], "rev-vdW-DF2": [1.6, 4.8, 6.9, 8.4], "optB88-vdW": [-1.7, 2.1, 4.6, 6.5], "HSE06-D3(BJ)": [-1.9, 1.9, 4.5, 6.3], "ωB97M-V": [-2.7, 1.2, 3.9, 5.8], "spread": [4.3, 3.6, 3.0, 2.6]}}, "log10_rate_per_site_per_second": {"r²SCAN+rVV10": [-1.4, 2.3, 4.8, 6.6], "rev-vdW-DF2": [1.6, 4.7, 6.8, 8.2], "optB88-vdW": [-1.7, 2.1, 4.6, 6.4], "HSE06-D3(BJ)": [-3.1, 1.0, 3.7, 5.7], "ωB97M-V": [-2.9, 1.1, 3.8, 5.7], "spread": [4.7, 3.7, 3.1, 2.5]}}]}, "run_times": ["r²SCAN+rVV10 relaxation, with the learned potential PET-MAD choosing the steps, 3 runs (154 to 168 atoms): 85 to 608 s each on 16 vCPUs (AMD EPYC, Intel Xeon).", "r²SCAN+rVV10 single point, with a search for lower electronic states, 8 runs (154 to 168 atoms): 221 to 672 s each on 16 vCPUs (AMD EPYC, Intel Xeon).", "search for the step's paths with the learned potential PET-MAD and D3(BJ) (168 atoms): 2,259 s on 32 vCPUs (AMD EPYC).", "r²SCAN+rVV10 search for saddles and their ends in the DFT code, with the learned potential PET-MAD choosing the steps (168 atoms): 1,559 s on 16 vCPUs (AMD EPYC).", "r²SCAN+rVV10 relaxation of a molecule in the DFT code, with the learned potential PET-MAD choosing the steps (14 atoms): 42 s on 8 vCPUs (AMD EPYC).", "r²SCAN+rVV10 single point of a molecule in the DFT code, with a search for lower electronic states (14 atoms): 52 s on 8 vCPUs (AMD EPYC).", "rev-vdW-DF2 single point of a molecule in the DFT code, with a search for lower electronic states (14 atoms): 45 s on 8 vCPUs (Intel Xeon).", "optB88-vdW single point of a molecule in the DFT code, with a search for lower electronic states (14 atoms): 45 s on 8 vCPUs (Intel Xeon).", "HSE06-D3(BJ) single point of a molecule in the DFT code, with a search for lower electronic states (14 atoms): 60 s on 8 vCPUs (Intel Xeon).", "ωB97M-V single point of a molecule in the DFT code, with a search for lower electronic states (14 atoms): 146 s on 8 vCPUs (Intel Xeon).", "rev-vdW-DF2 single point, with a search for lower electronic states (168 atoms): 266 s on 16 vCPUs (Intel Xeon).", "optB88-vdW single point, with a search for lower electronic states (168 atoms): 173 s on 16 vCPUs (Intel Xeon).", "HSE06-D3(BJ) single point, with a search for lower electronic states (168 atoms): 1,710 s on 16 vCPUs (Intel Xeon).", "ωB97M-V single point, with a search for lower electronic states (168 atoms): 2,153 s on 16 vCPUs (AMD EPYC).", "rev-vdW-DF2 single points on 3 structures in the DFT code, with a search for lower electronic states (168 atoms): 487 s on 16 vCPUs (Intel Xeon).", "optB88-vdW single points on 3 structures in the DFT code, with a search for lower electronic states (168 atoms): 188 s on 16 vCPUs (AMD EPYC).", "HSE06-D3(BJ) single points on 3 structures in the DFT code, with a search for lower electronic states (168 atoms): 5,390 s on 16 vCPUs (Intel Xeon).", "ωB97M-V single points on 3 structures in the DFT code, with a search for lower electronic states (168 atoms): 13,516 s on 16 vCPUs (Intel Xeon).", "r²SCAN+rVV10 force constants by finite differences in the DFT code, 11 runs (154 to 168 atoms): 237 to 2,209 s each on 16 vCPUs (AMD EPYC, Intel Xeon).", "r²SCAN+rVV10 force constants by finite differences in the DFT code (14 atoms): 1,236 s on 8 vCPUs (Intel Xeon)."]}